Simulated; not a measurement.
{"material": "amorphous SiO₂/largely crystalline HfO₂ with an oxide layer of 75% Ta and 25% Ca", "family": "dipole layers between amorphous silica and largely crystalline hafnia", "design": {"dopant": "Ca", "codopant": "Ta", "share": 75}, "added_cations_1e14_per_cm2": {"Ca": 1.81, "Ta": 5.44}, "method": "Learned potentials made this structure. NEP89 quenched the two films, and PET-MAD relaxed them, and then, with every mass set to 25 u, melted the middle of the stack at 5000 K, held it at 3200 K for 4.5 ps, cooled it to 1400 K in 9 ps and then to 100 K, and relaxed it. r²SCAN at 500 eV (PAW, Γ point, dipole correction) then relaxed it for up to 12 steps, towards 0.12 eV/Å. Atoms tagged 0 stayed where the potentials put them, and those tagged 2 moved as one body. The undoped stacks' and crystalline oxides' values were calculated beforehand in the DFT code, with the same PAW files. A threshold shift is the vacuum step of a blank, which is the same stack with a layer of HfO₂, less this stack's.", "check_against_measurements": "This method missed its check: for six elements, differences between mean shifts were 0.32 V off, where 0.25 was allowed and predicting no change gives 0.44. That supports a large change's direction, and not its size. The other quantities are unchecked. No measured shift was compared for Ca.", "limits": "There is no silicon channel, gate metal or fixed charge, and the layer was put at the interface by hand. The potentials have no explicit long-range electrostatics. PET-MAD's energies favour large dipoles more than r²SCAN's do, so it probably exaggerates differences between layers. The slab's free faces can set its gap. The melt's height is fixed by an assumed volume for each oxide, which the added thickness mostly repeats.", "note": "This is one small glass. Its step scatters from glass to glass by 0.6 to 1.2 V, depending on the layer, so only the mean of many is a prediction. A state's shares are as the DFT code divides it among the atoms, and another division would give other shares.", "zero_of_the_shifts": "The blank only adds HfO₂ to HfO₂, which should shift nothing, yet its vacuum step lies 0.26 ± 0.05 V from that of the stack with no layer, for an unknown cause. So the zero of these shifts is unsure by about that much, and those from the blank were mostly more negative than the measured ones.", "threshold_shift_of_all_cells_V": {"mean": -0.268, "standard_error": 0.07, "cells": 128, "mean_from_the_stack_with_no_layer": -0.003}, "r2SCAN": {"vacuum_step_hafnia_less_silica_eV": -1.142, "slab_gap_eV": 3.907, "highest_filled_state_shares": {"O": 0.95, "Si": 0.0, "Hf": 0.05, "Ca": 0.0, "Ta": 0.0}, "lowest_empty_state_shares": {"O": 0.35, "Si": 0.0, "Hf": 0.07, "Ca": 0.0, "Ta": 0.57}, "threshold_shift_V": -0.197, "largest_force_left_eV_per_angstrom": 0.132, "dopants": {"Ca": {"effective_coordination_number": 4.39, "oxygen_bond_angstrom": 2.337, "share_of_its_oxygens_on_Si": 0.5, "share_of_its_oxygens_on_Hf": 0.38}, "Ta": {"effective_coordination_number": 4.95, "oxygen_bond_angstrom": 1.938, "share_of_its_oxygens_on_Si": 0.24, "share_of_its_oxygens_on_Hf": 0.44}}, "Si_O_Si_bridges": 43, "oxygens_on_one_Si": 10, "O_O_bonds": 0}, "structure_from_the_learned_potentials": {"cell_angstrom": [10.5, 10.5, 30.0], "elements": "O Si O O O O Si O O O Si O O O Si O O Si O Si O Si O O O Si O Si Si O Si Si O O O O Si O O O O O Si O O O O O Si Si Si Si O O O O O O O O Si O O Si Si Si O O Si O Si O Hf O O O Hf Hf Hf O O O Hf Hf O O O Hf Hf O O Hf O O O O Hf O O Hf Hf Hf O O O O O O Hf O Hf O O O O O Hf O Hf Hf O Hf O Hf O O O O O O Hf O Hf O O O O O Hf Hf O O O O O Ca Ta Ta O O O O O O Ta Ta O O O Ta O O O O O Ta O Ca O", "tags": "1010111101100101101110101000101111011100001000010010101001000001011011002222222111221221121211111221122211222111212121212121212122112212121112111111111111111111111111111", "positions_angstrom": [[7.108, 5.951, 20.61], [9.276, 6.598, 9.123], [1.128, 10.277, 10.247], [2.996, 5.014, 5.406], [6.685, 1.848, 11.479], [8.89, 8.05, 12.434], [9.434, 4.053, 12.884], [10.085, 10.454, 12.314], [1.563, 6.036, 7.137], [8.668, 6.254, 10.56], [0.137, 0.796, 11.013], [9.256, 2.443, 7.69], [2.486, 1.594, 9.13], [10.169, 0.414, 16.32], [8.118, 1.306, 7.579], [9.294, 1.446, 10.415], [4.026, 5.924, 12.343], [5.619, 5.34, 8.677], [3.326, 0.42, 11.625], [2.699, 0.287, 10.127], [8.279, 2.938, 13.101], [3.418, 9.474, 7.66], [2.611, 4.16, 13.726], [8.483, 7.932, 8.604], [5.864, 2.367, 14.107], [4.455, 5.193, 6.109], [5.246, 6.572, 5.746], [1.819, 4.564, 6.473], [6.256, 2.538, 15.694], [4.248, 5.209, 7.766], [3.447, 10.392, 13.195], [0.85, 3.584, 10.618], [5.135, 2.436, 16.846], [9.999, 4.09, 11.363], [0.328, 7.123, 9.069], [6.605, 6.727, 12.099], [8.637, 9.621, 12.425], [2.076, 4.534, 11.109], [0.644, 3.569, 8.977], [4.739, 2.2, 7.823], [10.146, 8.079, 6.695], [4.772, 8.794, 7.084], [8.232, 6.638, 12.064], [6.522, 4.073, 8.158], [7.016, 1.912, 6.545], [3.622, 9.763, 9.262], [6.17, 6.789, 8.204], [7.767, 10.02, 11.104], [5.922, 2.996, 7.067], [5.887, 7.631, 6.831], [7.709, 1.037, 10.519], [8.675, 8.676, 7.179], [2.568, 0.671, 14.291], [8.685, 10.321, 7.228], [1.056, 2.099, 11.325], [0.257, 4.085, 6.37], [2.465, 3.141, 6.994], [4.975, 6.42, 17.059], [2.119, 8.528, 7.513], [7.323, 1.287, 8.994], [10.026, 3.853, 7.824], [3.101, 0.407, 6.927], [5.366, 3.873, 5.807], [5.497, 5.587, 11.794], [0.922, 7.451, 7.576], [6.692, 2.817, 12.785], [6.065, 4.228, 12.409], [9.201, 5.213, 8.224], [2.562, 5.233, 12.514], [5.336, 5.328, 10.22], [3.167, 1.871, 7.675], [7.318, 8.254, 6.341], [9.825, 2.465, 23.065], [8.47, 9.469, 24.525], [3.219, 5.965, 24.535], [8.47, 5.965, 24.526], [9.838, 5.964, 23.058], [7.168, 4.213, 24.164], [9.838, 9.466, 23.056], [9.621, 5.968, 20.945], [9.537, 4.633, 18.803], [7.059, 9.514, 20.568], [1.923, 7.715, 24.165], [7.175, 7.716, 24.156], [1.804, 5.952, 20.648], [8.411, 0.729, 22.575], [6.02, 2.467, 24.593], [5.562, 2.517, 19.036], [8.185, 7.764, 20.466], [3.162, 4.208, 22.584], [0.069, 3.532, 13.915], [1.915, 0.717, 24.172], [10.149, 4.761, 16.163], [1.76, 9.468, 20.838], [5.424, 9.322, 17.002], [6.678, 7.74, 18.838], [5.576, 9.619, 19.091], [0.768, 2.465, 24.594], [5.69, 4.213, 22.78], [6.399, 9.886, 14.94], [2.972, 4.166, 20.505], [4.586, 5.966, 23.062], [0.442, 4.213, 22.782], [6.03, 5.97, 24.585], [9.378, 0.276, 18.896], [9.45, 2.468, 20.935], [3.174, 7.718, 22.58], [5.689, 0.719, 22.78], [4.573, 2.467, 23.071], [1.861, 2.6, 20.286], [2.834, 0.834, 20.365], [4.375, 6.027, 20.93], [6.031, 9.464, 24.586], [4.294, 0.818, 18.894], [5.7, 7.717, 22.768], [6.926, 4.264, 18.657], [7.168, 0.718, 24.164], [6.982, 2.524, 20.521], [4.585, 9.467, 23.064], [0.431, 9.478, 19.328], [3.211, 2.468, 24.553], [2.924, 7.779, 20.551], [8.412, 4.206, 22.576], [8.308, 4.16, 20.436], [0.778, 5.969, 24.589], [9.585, 9.465, 20.974], [3.219, 9.468, 24.536], [4.343, 2.462, 20.886], [0.442, 0.72, 22.781], [3.16, 0.729, 22.586], [5.593, 5.901, 19.264], [4.365, 4.234, 19.026], [1.917, 4.212, 24.171], [8.462, 2.467, 24.544], [2.024, 5.481, 18.069], [0.452, 7.716, 22.772], [4.323, 9.44, 20.802], [8.425, 7.718, 22.571], [8.192, 0.817, 20.488], [0.368, 6.12, 19.237], [6.856, 0.748, 18.715], [0.778, 9.463, 24.588], [7.874, 6.214, 16.927], [8.709, 2.487, 17.431], [1.888, 2.878, 16.166], [0.379, 0.756, 14.324], [6.665, 7.632, 16.744], [8.601, 0.559, 17.159], [8.793, 5.525, 13.108], [1.544, 6.402, 13.04], [2.743, 8.373, 16.143], [7.123, 1.124, 15.872], [0.445, 8.745, 14.487], [1.647, 7.849, 18.719], [8.557, 4.358, 17.066], [3.047, 6.911, 17.315], [7.201, 3.84, 15.783], [7.91, 9.227, 16.702], [9.636, 7.75, 19.02], [1.355, 4.274, 15.219], [6.408, 7.88, 14.922], [1.745, 0.325, 18.671], [2.192, 6.062, 15.6], [2.981, 8.809, 13.196], [4.978, 10.325, 13.716], [1.922, 7.803, 14.369], [7.986, 10.145, 13.776], [3.019, 0.977, 16.751], [4.114, 7.61, 18.927]]}, "structure_after_r2SCAN": {"cell_angstrom": [10.5, 10.5, 30.0], "elements": "O Si O O O O Si O O O Si O O O Si O O Si O Si O Si O O O Si O Si Si O Si Si O O O O Si O O O O O Si O O O O O Si Si Si Si O O O O O O O O Si O O Si Si Si O O Si O Si O Hf O O O Hf Hf Hf O O O Hf Hf O O O Hf Hf O O Hf O O O O Hf O O Hf Hf Hf O O O O O O Hf O Hf O O O O O Hf O Hf Hf O Hf O Hf O O O O O O Hf O Hf O O O O O Hf Hf O O O O O Ca Ta Ta O O O O O O Ta Ta O O O Ta O O O O O Ta O Ca O", "tags": "1010111101100101101110101000101111011100001000010010101001000001011011002222222111221221121211111221122211222111212121212121212122112212121112111111111111111111111111111", "positions_angstrom": [[7.39, 6.135, 20.459], [9.276, 6.598, 9.123], [1.114, 10.298, 10.224], [2.996, 5.014, 5.406], [6.718, 1.868, 11.454], [8.922, 8.113, 12.463], [9.459, 4.154, 12.829], [10.158, 10.525, 12.368], [1.563, 6.036, 7.137], [8.661, 6.309, 10.565], [0.149, 0.818, 11.017], [9.256, 2.443, 7.69], [2.486, 1.594, 9.13], [10.307, 0.553, 15.939], [8.118, 1.306, 7.579], [9.322, 1.478, 10.401], [4.051, 5.945, 12.33], [5.619, 5.34, 8.677], [3.306, 0.47, 11.593], [2.691, 0.287, 10.11], [8.345, 2.994, 13.031], [3.418, 9.474, 7.66], [2.729, 4.041, 13.626], [8.483, 7.932, 8.604], [5.957, 2.36, 14.074], [4.455, 5.193, 6.109], [5.246, 6.572, 5.746], [1.819, 4.564, 6.473], [6.428, 2.653, 15.628], [4.248, 5.209, 7.766], [3.458, 10.381, 13.134], [0.863, 3.609, 10.604], [5.299, 2.603, 16.764], [10.02, 4.172, 11.308], [0.328, 7.123, 9.069], [6.608, 6.781, 12.092], [8.704, 9.692, 12.456], [2.122, 4.534, 11.054], [0.644, 3.569, 8.977], [4.739, 2.2, 7.823], [10.146, 8.079, 6.695], [4.772, 8.794, 7.084], [8.235, 6.723, 12.066], [6.522, 4.073, 8.158], [7.016, 1.912, 6.545], [3.622, 9.763, 9.262], [6.17, 6.789, 8.204], [7.86, 10.038, 11.094], [5.922, 2.996, 7.067], [5.887, 7.631, 6.831], [7.745, 1.046, 10.51], [8.675, 8.676, 7.179], [2.72, 0.726, 14.281], [8.685, 10.321, 7.228], [1.046, 2.136, 11.363], [0.257, 4.085, 6.37], [2.465, 3.141, 6.994], [5.25, 6.566, 16.965], [2.119, 8.528, 7.513], [7.323, 1.287, 8.994], [10.026, 3.853, 7.824], [3.101, 0.407, 6.927], [5.366, 3.873, 5.807], [5.53, 5.617, 11.789], [0.922, 7.451, 7.576], [6.754, 2.849, 12.741], [6.098, 4.258, 12.405], [9.201, 5.213, 8.224], [2.628, 5.173, 12.475], [5.355, 5.332, 10.222], [3.167, 1.871, 7.675], [7.318, 8.254, 6.341], [10.11, 2.671, 22.904], [8.756, 9.674, 24.364], [3.505, 6.17, 24.374], [8.755, 6.17, 24.366], [10.123, 6.169, 22.897], [7.454, 4.418, 24.003], [10.123, 9.672, 22.895], [9.894, 6.151, 20.794], [9.799, 4.807, 18.655], [7.335, 9.704, 20.422], [2.208, 7.92, 24.004], [7.46, 7.921, 23.995], [2.047, 6.171, 20.576], [8.697, 0.934, 22.414], [6.306, 2.672, 24.432], [5.808, 2.673, 18.939], [8.447, 7.958, 20.315], [3.447, 4.413, 22.423], [0.134, 3.674, 13.83], [2.201, 0.922, 24.011], [10.336, 4.959, 16.038], [2.021, 9.66, 20.683], [5.631, 9.526, 16.858], [6.936, 7.923, 18.705], [5.84, 9.806, 18.959], [1.053, 2.671, 24.434], [5.976, 4.418, 22.619], [6.39, 10.043, 14.863], [3.223, 4.406, 20.32], [4.871, 6.171, 22.902], [0.727, 4.418, 22.621], [6.315, 6.176, 24.424], [9.654, 0.429, 18.678], [9.738, 2.654, 20.756], [3.46, 7.923, 22.42], [5.975, 0.925, 22.619], [4.859, 2.672, 22.911], [2.145, 2.809, 20.127], [3.086, 1.036, 20.228], [4.645, 6.224, 20.771], [6.316, 9.669, 24.425], [4.541, 0.985, 18.77], [5.986, 7.922, 22.608], [7.225, 4.425, 18.506], [7.454, 0.923, 24.003], [7.263, 2.709, 20.387], [4.87, 9.672, 22.903], [0.698, 9.643, 19.165], [3.497, 2.674, 24.392], [3.184, 7.976, 20.413], [8.698, 4.412, 22.415], [8.588, 4.333, 20.293], [1.064, 6.174, 24.428], [9.86, 9.685, 20.802], [3.504, 9.674, 24.376], [4.609, 2.648, 20.732], [0.727, 0.925, 22.62], [3.446, 0.934, 22.425], [5.875, 6.083, 19.131], [4.678, 4.419, 18.9], [2.202, 4.418, 24.01], [8.747, 2.672, 24.383], [2.361, 5.571, 18.1], [0.738, 7.921, 22.611], [4.598, 9.628, 20.66], [8.71, 7.923, 22.41], [8.49, 1.0, 20.311], [0.624, 6.286, 19.126], [7.111, 0.938, 18.593], [1.063, 9.668, 24.427], [8.113, 6.358, 16.765], [8.987, 2.625, 17.238], [1.885, 2.918, 16.003], [0.652, 1.374, 14.124], [6.962, 7.795, 16.614], [8.849, 0.691, 16.948], [8.794, 5.598, 13.092], [1.567, 6.243, 13.112], [2.967, 8.399, 16.018], [7.274, 1.241, 15.816], [0.413, 8.38, 14.696], [1.907, 7.99, 18.571], [8.746, 4.484, 16.956], [3.334, 7.012, 17.238], [7.376, 3.954, 15.663], [8.153, 9.346, 16.632], [9.898, 7.918, 18.881], [1.489, 4.402, 15.116], [6.582, 8.054, 14.819], [1.995, 0.502, 18.517], [2.49, 6.048, 15.58], [2.821, 8.872, 13.102], [5.013, 10.245, 13.537], [1.982, 7.738, 14.368], [7.988, 10.281, 13.732], [3.201, 1.14, 16.641], [4.382, 7.799, 18.798]]}, "run_times": ["melt and quench of 2 cells with the learned potential PET-MAD, 64 runs (169 atoms): 2,121 to 4,996 s each on 4 vCPUs (AMD EPYC, Intel Xeon).", "r²SCAN relaxation, 128 runs (169 atoms): 104 to 1,045 s each on 16 vCPUs (AMD EPYC, Intel Xeon).", "HSE06 single point, 4 runs (169 atoms): 406 to 755 s each on 16 vCPUs (AMD EPYC)."]}